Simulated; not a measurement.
{"molecule": "GeH(OMe)3", "what": "The cross section and rate for the ionisation of trimethoxygermane by electrons, with its polarisability, in the gas", "formula": "C3H10GeO3", "ligands": {"OMe": "methoxo"}, "about": "Each species is calculated as one molecule in vacuum, in its lowest form found. Molecules are chosen to fill series, and some have never been made.", "series": ["The ions of MH(OMe)3, in the gas", "The ions of Ge(OMe)3X, in the gas", "The ions of GeHX3, in the gas", "The ions of GeH₄₋ₙ(OMe)ₙ, in the gas", "The ions of GeH(OMe)ₙ, in the gas"], "method": {"structure": "The lowest form found of the neutral, a singlet, from starts that the learned potential OrbMol-v2 proposed. It was relaxed in ωB97X-D3(BJ), in PySCF.", "cross_section": "The binary-encounter-Bethe (BEB) model of Kim and Rudd (Phys. Rev. A 50, 3954), a formula with no fitted constant, on the binding and kinetic energies of Hartree–Fock orbitals from PySCF 2.15.1. Those are in def2-TZVP. The level with the largest share (93%) of the orbital that ωB97X-D3(BJ)'s ion lacks is moved to ωB97M-V's vertical ionisation energy, as is any that lies above that, and the others keep Hartree–Fock's energies, which are often too deep. The rates depend strongly on those levels, so they're rougher than the peak. It's the total over all the ions that a collision gives, but leaves out excitation followed by autoionisation. Orbitals of like energies are listed together. Atoms beyond Ne have that basis uncontracted, and SBKJC core potentials, after Huo and Kim (Chem. Phys. Lett. 319, 576). Ionisation from those cores is left out.", "on_G₀W₀'s_levels": "The same sum, on ωB97X-D3(BJ)'s orbitals in that basis, with their binding energies from PySCF's G₀W₀ (density-fitted, by analytic continuation), and with no level moved. Each estimates a band of the photoelectron spectrum, without spin–orbit coupling, though beyond about 20 eV a real band often breaks up into satellites. Levels that DFT puts deeper than 40 eV only keep DFT's energies, and are marked so. A level's make-up is Löwdin's, in the free atoms' orbitals.", "dipole_and_polarisability": "ωB97M-V without its VV10 term, in PySCF, with all electrons in x2c-TZVPPall and diffuse functions. The polarisability is the electronic part alone, from the dipole in small static fields."}, "checks_against_measurements": ["On 13 measured peak cross sections of main-group molecules (etchants, CO2 and halides of Si, Ga, Ge and Sn), BEB on Hartree–Fock's levels is off by a mean of 1.54 Å² (20.6%), and it misses the limits that were set beforehand (20% in values, 50% in their differences, and 85% of those with the right sign). Its mean signed error is -9.8%, and its largest is 3.71 Å². Its differences between related molecules are 38% off, and 10 of the 11 that are clearly not zero have the right sign. On those 13, BEB on G₀W₀'s levels is off by 22.7%, and misses the limits too. On 7 more (alcohols, oxides of nitrogen and C2H2), which are too few to judge, the two are off by 12.5% and 20.6%, or 16.1% and 19.5% with a rough value for SiMe4.", "The rates, and the cross sections away from the peak, aren't checked.", "On 240 measured photoelectron bands up to 20 eV, of 50 small closed-shell molecules with no metal (matched in order), G₀W₀ is off by a mean of 0.24 eV (1.6%) and at most 1.0 eV, which passes the limit of 3% that was set beforehand. On 58 measured first bands of closed shells, many with heavy atoms, G₀W₀ is off by a mean of 0.15 eV (1.3%) and at most 0.5 eV, which passes the limit of 3% that was set beforehand. Radicals' aren't checked.", "On 16 measured polarisabilities (of hydrides, halides, three metallocenes and OsO4), ωB97M-V is off by a mean of 0.31 Å³ (3.6%), which passes the limit of 6% that was set beforehand, as do its trends. It had no case like this one, so this counts as unchecked."], "vertical_ionisation_energy_eV": {"ωB97M-V": 10.23, "PBE0-D3(BJ)": 9.79, "r²SCAN-D4": 9.37, "B2GP-PLYP-D3(BJ)": 10.2, "CCSD(T)": 10.4}, "Hartree–Fock_orbitals_[binding_eV,kinetic_eV,electrons]": [[11.9, 53.8, 2, "moved to the ionisation energy"], [12.2, 53.1, 4], [12.7, 47.7, 4], [13.5, 38.2, 2], [14.5, 36.0, 2], [16.2, 44.2, 4], [16.5, 37.0, 4], [16.9, 36.9, 2], [17.6, 36.7, 6], [20.2, 35.5, 2], [24.8, 41.8, 4], [25.3, 38.4, 2], [36.0, 70.4, 4], [36.8, 65.4, 2], [306.9, 436.0, 6], [559.2, 794.4, 6]], "BEB_cross_section_Å²": {"12 eV": 0.161, "15 eV": 1.15, "20 eV": 3.99, "30 eV": 9.12, "50 eV": 13.9, "70 eV": 15.3, "100 eV": 15.4, "200 eV": 12.7, "500 eV": 7.7, "1000 eV": 4.72}, "its_peak": {"eV": 85, "Å²": 15.5}, "BEB_rate_coefficient_for_Maxwellian_electrons_m³_per_s": {"kT = 2 eV": {"value": 1.7e-16, "with_the_methods'_highest_and_lowest_ionisation_energies": [1.7e-16, 2.3e-16]}, "kT = 3 eV": {"value": 1.8e-15, "with_the_methods'_highest_and_lowest_ionisation_energies": [1.7e-15, 2e-15]}, "kT = 5 eV": {"value": 1.4e-14, "with_the_methods'_highest_and_lowest_ionisation_energies": [1.4e-14, 1.5e-14]}, "kT = 10 eV": {"value": 8.8e-14, "with_the_methods'_highest_and_lowest_ionisation_energies": [8.8e-14, 9.1e-14]}}, "on_G₀W₀'s_levels": {"G₀W₀_levels_[binding_eV,kinetic_eV,electrons,make-up]": [[10.7, 57.9, 4, "76% O 2p"], [10.9, 55.3, 2, "73% O 2p"], [11.6, 51.5, 4, "62% O 2p"], [12.5, 43.0, 2, "43% O 2p, 25% H 1s"], [13.7, 36.9, 2, "34% H 1s, 27% O 2p"], [15.0, 39.7, 4, "43% C 2p, 31% O 2p"], [15.2, 35.0, 2, "49% C 2p, 25% H 1s"], [15.4, 40.1, 2, "41% C 2p, 35% O 2p"], [15.7, 34.3, 2, "44% C 2p, 27% O 2p"], [16.1, 31.9, 2, "35% C 2p, 28% O 2p"], [16.3, 38.7, 4, "41% O 2p, 34% C 2p"], [18.6, 35.7, 2, "30% O 2p, 20% H 1s"], [22.2, 43.8, 4, "38% C 2s, 32% H 1s"], [22.7, 38.6, 2, "36% C 2s, 27% H 1s"], [30.6, 70.6, 4, "66% O 2s"], [31.4, 64.5, 2, "63% O 2s"], [280.8, 435.6, 6, "99% C 1s", "DFT's"], [522.8, 793.8, 6, "100% O 1s", "DFT's"]], "BEB_cross_section_Å²": {"12 eV": 0.346, "15 eV": 1.72, "20 eV": 5.35, "30 eV": 11.1, "50 eV": 16.2, "70 eV": 17.5, "100 eV": 17.4, "200 eV": 14.2, "500 eV": 8.53, "1000 eV": 5.21}, "its_peak": {"eV": 81, "Å²": 17.7}, "BEB_rate_coefficient_for_Maxwellian_electrons_m³_per_s": {"kT = 2 eV": 2.6e-16, "kT = 3 eV": 2.5e-15, "kT = 5 eV": 1.9e-14, "kT = 10 eV": 1.1e-13}, "agreement": "Its first level, at 10.61 eV, is 4% above ωB97M-V's vertical ionisation energy. Its peak is 14% above that on Hartree–Fock's levels, and its rate at kT = 3 eV is 43% above theirs."}, "in_ωB97M-V": {"dipole_moment_D": 1.42, "mean_polarisability_Å³": 11.7}, "atoms_in_ωB97X-D3(BJ)_Å": "Ge 0.000 0.000 0.000; H 0.731 1.013 -0.874; C -2.589 -0.905 0.078; O -1.648 -0.110 -0.626; H -2.896 -0.424 1.023; H -2.192 -1.911 0.309; H -3.483 -1.025 -0.555; C 0.694 -2.344 -1.235; O 0.704 -1.624 -0.012; H 1.168 -3.323 -1.061; H 1.263 -1.822 -2.025; H -0.333 -2.512 -1.604; C -0.052 -0.454 2.731; O 0.044 0.501 1.682; H 0.158 0.065 3.678; H 0.672 -1.275 2.605; H -1.065 -0.889 2.792", "run_times": ["ωB97X-D3(BJ) relaxations of a neutral species, with its vibrations, and its single points in four functionals and with spin–orbit coupling, and its ions at that structure, its Hartree–Fock orbitals and its dipole in small fields, in PySCF (17 atoms): 818 s on 8 vCPUs (Intel Xeon).", "ωB97X-D3(BJ) single points of a neutral and its cation, with the neutral's Hartree–Fock orbitals and G0W0 levels, in PySCF (17 atoms): 113 s on 8 vCPUs (Intel Xeon)."]}